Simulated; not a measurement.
{"formula": "Ba4PI3", "space_group": "Cmmm", "property": "optical response and colour of a metal", "method": {"name": "r²SCAN+rVV10", "program": "dft", "known_error": "In our tests on 21 metals, its reflectance near 633 nm missed the measured one by 4 percentage points in the median, but by 19 to 28 in copper, TiN and AuAl₂, and in an earlier test by 38 in VN."}, "notes": ["The spectrum is that of independent particles, without local fields or spin–orbit coupling. The free electrons' damping isn't calculated, but taken as 0.1 eV. The transitions between bands are smeared by 0.1 eV, and their lifetimes, which would smooth peaks and dips, are left out.", "A reflectance is a flat surface's at normal incidence, and the colour is that of its mirror reflection in daylight. They and ε are means over polarisations. The film is free-standing and has that mean ε, and the sunlight is AM1.5G. The sphere is far smaller than the wavelength, and a value for a range is a mean over photon energy. The dip is the lowest clear local minimum from 390 to 750 nm, and its place is only rough.", "The lowest plasmon is taken as the first energy at which ε₁ rises through zero with an ε₂ under 2, or under 5 if that zero is sharp. The strongest peak of energy loss can lie far higher."], "structure": {"cell": {"a": 9.902, "b": 13.742, "c": 4.762}, "sites": [["Ba", "4g", 0.2864, 0, 0], ["Ba", "4j", 0, 0.2706, 0.5], ["P", "2c", 0.5, 0, 0.5], ["I", "2d", 0, 0, 0.5], ["I", "4e", 0.25, 0.25, 0]], "relaxed_in": "r²SCAN+rVV10", "starting_structure": "a calculated one from the Alexandria database"}, "values": {"unscreened_plasma_energy_of_free_electrons_eV": 2.69, "least_unscreened_plasma_energy_over_polarisations_eV": 2.61, "polarisation_of_plasmon_and_onset": "none, as they are those of the mean ε", "lowest_plasmon_eV": 1.69, "interband_onset_eV": null, "width_of_clear_window_above_plasmon_eV": 0.48, "reflectance_percent": {"450 nm": 13, "550 nm": 11, "633 nm": 4, "650 nm": 3}, "permittivity_at_633_nm": {"ε1": 1.8, "ε2": 0.74}, "dip_in_reflectance": {"wavelength_nm": 660, "reflectance_percent": 3}, "interband_ε2": {"0.5 eV": 18, "0.75 eV": 8.4, "1 eV": 3.7, "1.25 eV": 1.8, "1.5 eV": 1.4, "2 eV": 0.67, "3 eV": 2.3, "5 eV": 3.0}, "colour_CIELAB": {"L*": 38, "a*": -14, "b*": -9, "C*": 17}, "sunlight_absorbed_by_an_opaque_piece_percent": 65, "daylight_through_a_10_nm_film_percent": 85, "width_of_hyperbolic_range_eV": 0.0, "absorption_of_a_small_sphere_in_water_um2_per_um3": {"400 to 700 nm": 9.6, "700 to 1350 nm": 31}, "mean_interband_ε2_from_800_to_2500_nm": 5.4}, "ground_state": {"method": "r²SCAN+rVV10", "program": "dft", "energy_above_hull_meV_per_atom": 1, "magnetic_order": "none"}, "notes_on_the_results": {"notes": ["The free electrons' plasma energy is 2.69 eV (2.8 along a, 2.6 along b and 2.7 along c). With the transitions between bands, the lowest plasmon lies at 1.69 eV, where the mean ε₁ rises through zero and ε₂, with the free electrons' part, is 1.1. By axis, the lowest plasmons are: 1.65 eV along a, 1.67 eV along b and 1.74 eV along c.", "Up to 8 eV, the mean ε₂ of the transitions between bands has local peaks of 2.5 at 3.1 eV and 5.8 at 7.1 eV. It is already over 1 at 0.3 eV, the lowest energy that is looked at, so no onset is given. But it falls under 1 higher up. Counting only energies below 5 eV, it stays there longest from 1.68 eV, and that stretch ends at 2.17 eV. It stays under 1 from the plasmon up to 2.17 eV, which is a clear window of 0.48 eV.", "At 633 nm, depending on the polarisation, it reflects 4% along a, 5% along b and 3% along c, a contrast of 3 points by the unrounded values.", "Between 0.5 and 5 eV, a small sphere of it in water absorbs with its most prominent peak at 1.31 eV, where its cross-section for each volume is 69 μm² per μm³ and ε is −3.7 + 1.6i for the polarisation that absorbs most. The sphere's plasmon needs ε₁ near −3.5 and a small ε₂.", "From 7.63 eV to 8 eV, the highest that is looked at, ε₁ is negative for one polarisation and positive for another, and that is the widest of several such stretches. But to count as hyperbolic it has to be larger in size than ε₂ in both, and no such range is 0.05 eV wide. Within that stretch it comes nearest at 7.88 eV, where ε is −0.10 + 5.1i along a, −0.37 + 4.6i along b and 0.21 + 4.3i along c."]}, "run_times": {"this_property": ["r²SCAN+rVV10 single point with independent-particle optics (8 atoms, 225 k-points, 154 bands, k·p interpolation between the k-points): 58 s on 4 vCPUs (AMD EPYC)."]}}